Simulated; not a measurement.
{"formula": "SiS2", "space_group": "P2_1/c", "property": "infrared spectrum", "method": {"name": "r²SCAN+rVV10, from the harmonic vibrations at Γ and the Born charges, with the response to a field in r²SCAN", "program": "dft", "known_error": "In our tests of r²SCAN on 200 measured infrared and Raman lines of 41 crystals, half of the frequencies were within 1.6% and nine in ten within 7%, soft ones worst, but no intensity was compared with a measurement."}, "notes": ["By symmetry, the optical modes are 9Ag + 9Bg, seen in Raman spectra alone; and 8Au + 7Bu, seen in infrared spectra alone.", "The lines are at their harmonic, transverse frequencies. Stability away from Γ wasn't calculated. Only some are described one by one, mostly the strongest. Intensities are areas, averaged over directions and for a mole of the formula as it's written. A relative one has the largest as 100, and is null where symmetry forbids the line. Brackets give the direction of the field that is absorbed. Only the main shares of the kinetic energy are given. A line with no motion named may still stretch bonds.", "The remaining notes are on the crystal's structure and ground state.", "The gap in r²SCAN+rVV10 is typically 20 to 30% too narrow, by our tests."], "caution": "Some of these results are doubtful; see the notes after them.", "structure": {"cell": {"a": 6.191, "b": 7.816, "c": 5.843, "beta": 103.74}, "sites": [["Si", "4e", 0.1223, 0.1352, 0.117], ["S", "4e", 0.2287, 0.6064, 0.5114], ["S", "4e", 0.252, 0.1412, 0.4902]], "relaxed_in": "r²SCAN+rVV10", "starting_structure": "a calculated one from the Materials Project"}, "values": {"infrared_active_lines": 15, "strongest_line_cm-1": 480, "its_intensity_km_per_mol": 441, "total_intensity_km_per_mol": 1137, "highest_polar_longitudinal_frequency_cm-1": 623, "lines": [{"frequency_cm-1": 83, "symmetry": "Ag", "relative_intensity": null, "raman_active": true, "kinetic_energy": "S 78%, Si 22%"}, {"frequency_cm-1": 227, "symmetry": "Bu (⊥ b)", "relative_intensity": 6, "raman_active": false, "kinetic_energy": "S 76%, Si 24%"}, {"frequency_cm-1": 387, "symmetry": "Au (∥ b)", "relative_intensity": 8, "raman_active": false, "kinetic_energy": "S 92%"}, {"frequency_cm-1": 480, "symmetry": "Bu (⊥ b)", "relative_intensity": 100, "raman_active": false, "kinetic_energy": "Si 51%, S 49%", "motion": "stretches Si–S"}, {"frequency_cm-1": 487, "symmetry": "Au (∥ b)", "relative_intensity": 80, "raman_active": false, "kinetic_energy": "Si 55%, S 45%", "motion": "stretches Si–S"}, {"frequency_cm-1": 525, "symmetry": "Au (∥ b)", "relative_intensity": 13, "raman_active": false, "kinetic_energy": "Si 67%, S 33%", "motion": "stretches Si–S"}, {"frequency_cm-1": 548, "symmetry": "Bu (⊥ b)", "relative_intensity": 12, "raman_active": false, "kinetic_energy": "Si 67%, S 33%", "motion": "stretches Si–S"}, {"frequency_cm-1": 583, "symmetry": "Au (∥ b)", "relative_intensity": 10, "raman_active": false, "kinetic_energy": "Si 60%, S 40%", "motion": "stretches Si–S"}, {"frequency_cm-1": 603, "symmetry": "Bu (⊥ b)", "relative_intensity": 25, "raman_active": false, "kinetic_energy": "Si 62%, S 38%", "motion": "stretches Si–S"}], "all_absorbing_lines_cm-1": [117, 123, 125, 172, 180, 227, 273, 350, 387, 480, 487, 525, 548, 583, 603], "their_relative_intensities": [0, 0, 0, 2, 1, 6, 0, 0, 8, 100, 80, 13, 12, 10, 25]}, "ground_state": {"method": "r²SCAN+rVV10", "program": "dft", "energy_above_hull_meV_per_atom": 0, "magnetic_order": "none"}, "notes_on_the_results": {"notes": ["The second strongest line, at 487 cm⁻¹, is 80% as strong as the strongest, so a small error could make them change places.", "The Born charges, as means over directions and each element's atoms, are 2.49 for Si and −1.25 for S."]}, "run_times": {"this_property": ["r²SCAN+rVV10 finite-difference Γ-point phonons with their ground state (12 atoms, 36 k-points): 5.0 min on 16 vCPUs (AMD EPYC).", "r²SCAN DFPT permittivity and Born charges with their ground state (12 atoms, 36 k-points, 144-point k-mesh for the field's response in a reduced basis): 77 s on 16 vCPUs (Intel Xeon).", "Together these used 1.7 vCPU-hours."]}}